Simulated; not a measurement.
{"formula": "Sb2O3", "space_group": "Pccn", "property": "point defect", "of": {"defect": "Eu on Sb's site"}, "method": {"name": "r²SCAN supercell at one k-point, searched from several starting structures in PBEsol, corrected for its size, and set against HSE06's band edges", "program": "VASP 6.6.1, with our DFT code for the band edges and the permittivity, and pydefect 0.10.1 for the correction", "known_error": "Levels of a 4f shell weren't checked against measurement, but in r²SCAN Eu's lay 1.1 and 2.9 eV nearer the valence band, in two crystals, than an empirical model of spectra puts them; formation energies were 0.5 eV off for Schottky and Frenkel pairs, nearly all in halides, and a like calculation of neutral oxygen vacancies was 0.8 eV off."}, "notes": ["Charges from +2 to −2 were calculated, in a supercell of 80 atoms whose images lie 10.9 Å apart. There, at one mean-value k-point, away from Γ, VASP relaxed 16 defect structures with PBEsol, and then, with r²SCAN, the best at each charge that the defect held. A relaxation stops, often at its first step in the second functional, once it is predicted to gain under 4 meV more in the first or 8 meV in the second, and that gain is counted. One that runs out of steps may have up to 50 meV left. The size correction (after Kumagai and Oba) uses a static permittivity taken as 13 to over 200 by axis. In our DFT code's perturbation theory with r²SCAN a polar vibration is too near zero in frequency to fix the permittivity, and that vibration is taken as real and very soft.", "The remaining notes are on the crystal's structure and ground state.", "The gap in r²SCAN is typically 20 to 30% too narrow, by our tests."], "caution": "Some of these results are doubtful; see the notes after them.", "structure": {"cell": {"a": 5.029, "b": 12.519, "c": 5.438}, "sites": [["Sb", "8e", 0.0465, 0.1274, 0.1786], ["O", "4c", 0.25, 0.25, 0.0247], ["O", "8e", 0.152, 0.0592, 0.8567]], "relaxed_in": "r²SCAN", "starting_structure": "a measured one from the Crystallography Open Database"}, "values": {"host_band_gap_eV": 3.19, "stable_charges": [0, -1], "further_charges_may_be_stable": true, "transition_levels": [{"charges": "0/-1", "above_valence_band_eV": 1.52, "below_conduction_band_eV": 1.67}], "formation_energy_with_fermi_level_at_valence_band_top_eV": {"+2": 1.57, "0": 1.33, "-1": 2.85}, "formation_energy_with_fermi_level_in_mid_gap_eV": 1.25, "growth_for_these_energies": {"favours_the_defect": "most", "chemical_potentials_from_elements_at_0_K_eV": {"Eu": -5.01, "Sb": 0.0}, "in_equilibrium_with": ["elemental Sb", "solid Eu₅Sb₃O₁₄ (structure by analogy)"]}, "unpaired_electrons": {"0": 6, "-1": 7}, "capture_of_a_carrier": {"charge_before": 0, "captures": "electron", "zero_phonon_line_eV": 1.67, "relaxation_energy_eV": 0.57, "mean_phonon_energy_meV": 52, "huang_rhys_factor": 11.0, "classical_barrier_to_nonradiative_capture_eV": 0.53, "emission_peak_if_radiative_eV": 1.1, "emission_width_at_300_K_eV": 0.47}}, "ground_state": {"method": "r²SCAN", "program": "our DFT code", "energy_above_hull_meV_per_atom": 0, "magnetic_order": "none"}, "notes_on_the_results": {"notes": ["Aligned by the mean electrostatic potential, HSE06's valence-band top lies 0.38 eV below r²SCAN's, and its conduction-band bottom 0.20 eV above r²SCAN's, whose gap is 2.61 eV with the supercell's settings. These values leave out spin–orbit coupling, which hardly changes the ground state's gap. Unless it is said below, a deep level stays put while those edges move, so its depth changes by that edge's shift.", "No positive state was found to be stable in the gap (though the crossing (+2/0) lies only 0.12 eV inside the valence band).", "At a charge of 0, with six unpaired electrons and 96% of the atoms' spin on one Eu, it has 5 O at 2.26 to 2.51 Å, where Sb had 5 O at 1.99 to 2.64 Å, and lies 0.3 Å off the site. At a charge of −1, with seven unpaired electrons and 98% of the atoms' spin on one Eu, it has 5 O at 2.35 to 2.60 Å, where Sb had 5 O at 1.99 to 2.64 Å, and lies 0.4 Å off the site.", "At a charge of 0 the defect can capture an electron from the conduction-band bottom, which frees 1.67 eV. The atoms then move, by 2.6 amu^½ Å in mass-weighted distance, and give 0.57 eV to phonons, so the emission peaks at 1.10 eV. Of that relaxation, 0.31 eV is the correction for the cell's size, mostly for the ions' polarisation beyond it. The motion and its forces are only those within the cell. By the forces that set off that motion, the phonons' mean energy is 52 meV, and so the Huang–Rhys factor is 11. That makes the band 0.41 eV wide at half its height in the cold, and 0.47 eV at 300 K. The two states' parabolas cross 0.53 eV up, which is the classical barrier to capture without light. Any error in HSE06's gap passes into these energies. Stiff modes rule the phonons' mean energy, so the Huang–Rhys factor is a lower bound. This isn't the light of a transition within Eu's own d or f shells, which wasn't calculated. The electron is taken from its band's edge, though by this method it first traps itself in this crystal, by 0.21 eV, which would lower the zero-phonon line by as much. In our tests in GaN, this method's emission peaks were 0.15 to 0.9 eV too low.", "Where Eu has a partly filled d or f shell, its levels are less sure, since r²SCAN misplaces such a shell. At a charge of +2 a state with six unpaired electrons lay lowest in PBEsol, but had some of its charge in a band. So the one that was kept, with four unpaired electrons, may be an excited state, and that charge more stable than it seems. Spin–orbit coupling is left out, though it is strong in the f shell of Eu.", "O₂ is taken as no richer than at 1000 K and 1 bar, and all else is at 0 K. With the Fermi level less than 0.35 eV below the conduction-band bottom its energy is below zero, so it would form until it had pushed the Fermi level back.", "At a charge of +2, where it isn't stable, the last carriers may be the band's own, which only so small a cell holds near the defect. Each charge's spin was set by Hund's rule. An electron that might trap itself beside it wasn't sought. Only the nearest neighbours are listed, so longer bonds may be left out. HSE06 often makes so wide a gap too narrow, by a few tenths of an eV or, in the widest, by over 2 eV, so levels may lie further from one edge or both than is given, and one just inside the true gap may be missed. The edges' error also passes into the formation energies of charged states, and of those with a shallow or localised carrier.", "Another form of this crystal is 2 meV per atom lower, so this one may be unstable to a distortion that this supercell can't hold."]}, "run_times": {"this_property": ["Our DFT code, r²SCAN single point, 2 runs (20 atoms): 15 s (36 k-points) and 28 s (120 k-points) on 4 vCPUs (AMD EPYC).", "Our DFT code, HSE06 single point (20 atoms, 36 k-points): 77 s on 16 vCPUs (AMD EPYC).", "Our DFT code, r²SCAN single point with band energies (20 atoms, 64 k-points, bands at 4 k-points): 23 s on 4 vCPUs (AMD EPYC).", "Our DFT code, r²SCAN DFPT Γ-point phonons, permittivity and Born charges with their ground state (20 atoms, 48 k-points, further k-points of its own for the field's response): 67 s on 16 vCPUs (AMD EPYC).", "Our DFT code, r²SCAN DFPT Γ-point phonons with their ground state (20 atoms, 160 k-points): 1.9 min on 16 vCPUs (AMD EPYC).", "pydefect, finite-size charge corrections, 21 runs: 3 to 5 s each on 4 vCPUs, summing to 77 s.", "Its runs, timed or not, include those on the perfect crystal, and any on an element, but not those behind its hull of competing phases."]}}